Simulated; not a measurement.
{"formula": "Sr2CaTe3", "space_group": "P-3m1", "property": "lattice thermal conductivity", "of": {"temperature_K": 600}, "method": {"name": "the phonons' Boltzmann equation with three-phonon, four-phonon and isotope scattering, and wave-like tunnelling between branches, on forces from r²SCAN+rVV10", "program": "The DFT code, phono3py 4.13 and FourPhonon 1.3, with our own scripts for the force constants", "known_error": "In our test of r²SCAN near 300 K on 44 crystals that are bonded in three dimensions, it lay typically 13% above single crystals' measured values and 50% above polycrystals', and one in ten was off by a factor of 2."}, "notes": ["Sr and Ca are ordered here on sites with like surroundings, over which a real sample may mix them at random. The conductivity is the ordered model's. Scattering by disorder is left out, so the disordered alloy's may be several times lower, above all where it mixes unlike masses.", "The conductivity is a mean over directions, for the perfect lattice as it is at 0 K, whether or not that survives to this temperature.", "The force constants were fitted to the forces in 124 randomly displaced supercells, with Born charges found by perturbation theory with r²SCAN.", "The strongest bonds set the cubic forces' share, which says little of a loosely held atom.", "The carriers' medians are weighted by the heat that each mode carries, and that of the free path needn't be the product of the other two. These medians follow whichever modes still carry the heat, so more scattering can raise them.", "Branches are counted from the lowest at each wavevector.", "The phonons' mesh has 2,023 wavevectors, and a listed mode's share of the heat is that of all its equivalent wavevectors together. The modes nearest Γ also stand for the longer waves that the mesh misses, so their shares, and those of the lowest frequencies, depend on the mesh. The four-phonon rates are sampled at random, so the lifetime and share of a mode that is scattered mostly that way can be far off.", "Tunnelling between branches is in the conductivity, and is left out of the shares of the heat and of the medians.", "An element's sites are numbered in the order in which the structure lists them.", "Wavevectors q are in the reciprocal axes of the conventional cell.", "The values leave out spin–orbit coupling.", "The remaining notes are on the crystal's structure and ground state.", "The gap in r²SCAN+rVV10 is typically 20 to 30% too narrow, by our tests.", "With spin–orbit coupling a gap in r²SCAN+rVV10 is usually too narrow, so it needn't be nearer the real one than the gap without."], "structure": {"cell": {"a": 4.637, "c": 11.369}, "sites": [["Sr", "2d", "1/3", "2/3", 0.3283], ["Ca", "1a", 0, 0, 0], ["Te", "1b", 0, 0, 0.5], ["Te", "2d", "1/3", "2/3", 0.8442]], "relaxed_in": "r²SCAN+rVV10", "starting_structure": "a calculated one from the Open Quantum Materials Database"}, "values": {"conductivity_W_per_m_K": 3.0, "conductivity_by_axis_W_per_m_K": {"a": 3.0, "b": 3.0, "c": 3.1}, "isotopically_pure_conductivity_W_per_m_K": 3.1, "conductivity_in_100_nm_grains_W_per_m_K": 2.4, "conductivity_by_axis_within_one_100_nm_grain_W_per_m_K": {"a": 2.4, "b": 2.4, "c": 2.4}, "frequency_below_which_heat_is_carried_in_100_nm_grains_cm-1": {"50%": 60, "90%": 94}, "percent_of_heat_by_the_lowest_three_branches_in_100_nm_grains": 52, "lattice_thermal_diffusivity_mm2_per_s": 2.6, "isochoric_heat_capacity_MJ_per_m3_K": 1.17, "heat_carriers": {"median_free_path_nm": 13, "median_speed_km_per_s": 1.8, "median_lifetime_ps": 6.9, "percent_of_heat_capacity_that_carries_half_the_heat": 5.8}, "frequency_below_which_heat_is_carried_cm-1": {"50%": 55, "90%": 92}, "percent_of_heat_by_frequency_cm-1": {"0 to 20": 12, "20 to 30": 9, "30 to 40": 10, "40 to 50": 11, "50 to 60": 15, "60 to 70": 13, "70 to 80": 11, "80 to 90": 7, "90 to 100": 6, "over 100": 5}, "percent_of_heat_by_branch": {"1": 24, "2": 18, "3": 17, "4": 9, "5": 9, "6": 7, "7 to 18": 15}, "modes_that_carry_the_most_heat": [{"branch": 1, "at": "q = (1/17, 0, 1/7)", "equivalent_wavevectors": 6, "frequency_cm-1": 12, "speed_km_per_s": 1.9, "lifetime_ps": 180, "percent_of_heat": 2.0}, {"branch": 1, "at": "q = (1/17, 1/17, 0)", "equivalent_wavevectors": 6, "frequency_cm-1": 16, "speed_km_per_s": 1.9, "lifetime_ps": 200, "percent_of_heat": 1.9}, {"branch": 2, "at": "q = (1/17, 0, 1/7)", "equivalent_wavevectors": 6, "frequency_cm-1": 12, "speed_km_per_s": 1.8, "lifetime_ps": 180, "percent_of_heat": 1.9}, {"branch": 3, "at": "q = (0, 0, 1/7)", "equivalent_wavevectors": 2, "frequency_cm-1": 15, "speed_km_per_s": 3.6, "lifetime_ps": 120, "percent_of_heat": 1.8}, {"branch": 1, "at": "q = (2/17, 1/17, 1/7)", "equivalent_wavevectors": 12, "frequency_cm-1": 25, "speed_km_per_s": 1.7, "lifetime_ps": 74, "percent_of_heat": 1.0}, {"branch": 3, "at": "q = (1/17, 0, 0)", "equivalent_wavevectors": 6, "frequency_cm-1": 19, "speed_km_per_s": 4.1, "lifetime_ps": 13, "percent_of_heat": 0.8}, {"branch": 1, "at": "q = (1/17, 1/17, 2/7)", "equivalent_wavevectors": 12, "frequency_cm-1": 22, "speed_km_per_s": 1.9, "lifetime_ps": 48, "percent_of_heat": 0.8}, {"branch": 1, "at": "q = (0, 1/17, 2/7)", "equivalent_wavevectors": 6, "frequency_cm-1": 18, "speed_km_per_s": 1.9, "lifetime_ps": 80, "percent_of_heat": 0.8}], "heat_capacity_weighted_anharmonic_linewidth_percent_of_frequency": 2.8, "that_linewidth_without_four_phonon_scattering_percent": 1.5, "cubic_forces_at_classical_thermal_displacements_percent_of_harmonic": 28, "four_phonon_percent_of_heat_carrying_phonons_scattering": 19, "tunnelling_percent_of_conductivity": 6}, "ground_state": {"method": "r²SCAN+rVV10", "program": "dft", "energy_above_hull_meV_per_atom": 6, "magnetic_order": "none"}, "notes_on_the_results": {"notes": ["The conductivity would be 28% higher without four-phonon scattering, and 1% lower in the relaxation-time approximation.", "Our own correction for the longest sound waves, which phono3py's mesh samples poorly, gives 4% of the conductivity.", "The grains' walls are taken to scatter every phonon. The conductivity in grains includes 0.18 W/(m K) of tunnelling, which was calculated again with the walls' scattering added to the modes' widths. The values by axis within one grain include tunnelling.", "Tunnelling isn't calculated again for the mean values without four-phonon scattering and with one isotope of each element, but is held at 0.18 W/(m K).", "By the fitted force constants, the lowest optical mode at Γ is 68 cm⁻¹, moving the atoms mostly perpendicular to c, with 63% of its kinetic energy on Te (63% on Te2) and 37% on Sr; and the lowest mode of the waves that double the cell, at A, is 36 cm⁻¹, moving the atoms mostly perpendicular to c, with 59% of its kinetic energy on Te (39% on Te1 and 20% on Te2) and 41% on Sr. Under 40 cm⁻¹ the fit can be off by tens of cm⁻¹, and can hide a weak instability. A mode can be low because its atoms are heavy, so these shares needn't show which atom is held most loosely.", "A separate calculation of its harmonic spectrum, by frozen waves, found no imaginary mode at its own wavevectors."]}, "run_times": {"this_property": ["Drawing of randomly displaced supercells: 1 s on 4 vCPUs (AMD EPYC).", "r²SCAN+rVV10 single point, 64 runs: from 9 s (18 atoms, 20 k-points) to 37 s (30 atoms, 8 k-points) on 16 vCPUs (AMD EPYC), summing to 13 min.", "r²SCAN+rVV10 single point, 64 runs: from 12 s (18 atoms, 2×2×2 k-mesh) to 31 s (18 atoms, 16 k-points) on 4 vCPUs (AMD EPYC), summing to 22 min.", "r²SCAN DFPT permittivity and Born charges with their ground state (6 atoms, 72 k-points, further k-points of its own for the field's response): 29 s on 4 vCPUs (AMD EPYC).", "phono3py and FourPhonon, phonon Boltzmann transport with three-phonon scattering and randomly sampled four-phonon processes, after a fit of force constants to given forces (6 atoms, 2,023 three-phonon q-points): 5.5 min on 16 vCPUs (AMD EPYC).", "Together these used 6.4 vCPU-hours."]}}